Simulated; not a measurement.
{"formula": "InTi3Se6", "space_group": "P-3m1", "property": "plasma frequency and Fermi velocity", "method": {"name": "r²SCAN+rVV10", "program": "The DFT code and BoltzTraP2 26.3.1", "known_error": "In our tests on 28 metals, its plasma frequencies missed the measured ones by 13% in the median and were mostly too high, most of all in the magnets Fe and FeSn, at 1.7 and 2.6 times the measured."}, "notes": ["BoltzTraP2 interpolated the bands from 314 irreducible k-points. The sums over the Fermi surface are at 300 K, without spin–orbit coupling. The plasma frequency is Drude's, unscreened. All electrons are taken to have one mean free path λ, which isn't calculated. Correlations that make electrons heavier are left out."], "caution": "The crystal's structure or ground state is in some doubt; see the notes after the results.", "values": {"plasma_frequency_eV": 2.53, "rms_fermi_velocity_1e5_m_per_s": 3.86, "resistivity_times_mean_free_path_1e-16_ohm_m2": 32.3, "lowest_plasma_frequency_eV": 0.63, "highest_plasma_frequency_eV": 3.06, "resistivity_times_mean_free_path_along_best_axis_1e-16_ohm_m2": 22.2, "resistivity_times_mean_free_path_along_worst_axis_1e-16_ohm_m2": 367}, "structure": {"cell": {"a": 3.545, "c": 20.578}, "sites": [["In", "1a", 0, 0, 0], ["Ti", "1b", 0, 0, 0.5], ["Ti", "2c", 0, 0, 0.2065], ["Se", "2d", "1/3", "2/3", 0.1306], ["Se", "2d", "1/3", "2/3", 0.4261], ["Se", "2d", "1/3", "2/3", 0.7207]], "relaxed_in": "r²SCAN+rVV10", "starting_structure": "a calculated one, made by putting other elements into a structure from the Materials Project or the Crystallography Open Database and relaxing it with the learned potential PET-OMat"}, "ground_state": {"method": "r²SCAN+rVV10", "program": "dft", "energy_above_hull_meV_per_atom": 41, "magnetic_order": "none"}, "notes_on_the_results": {"notes": ["The plasma frequency is 3.06 eV in the ab plane and 0.63 along c, with a root mean square of 2.53. On their own k-mesh, these sums have 0.37 states per eV and atom at the Fermi level.", "The resistivity times λ is 22.2 × 10⁻¹⁶ Ω m² in the ab plane and 367 along c, with a harmonic mean of 32.3.", "The remaining notes are on the crystal's structure and ground state.", "The crystal's relaxation moved far from the starting structure."]}, "run_times": {"this_property": ["r²SCAN+rVV10 single point with band energies, 5 runs (10 atoms, 242 k-points): from 9 s (bands at 122 k-points) to 20 s (bands at 314 k-points) on 16 vCPUs, summing to 75 s.", "BoltzTraP2, band interpolation and Boltzmann transport, 3 runs (10 atoms): from 2 s (13 bands, 314 irreducible k-points) to 4 s (13 bands, 122 irreducible k-points) on 4 vCPUs (AMD EPYC), summing to 10 s.", "Together these used 21 vCPU-minutes."]}}